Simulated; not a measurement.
{"formula": "NaCl", "space_group": "Fm-3m", "property": "the optical frequencies, with the atoms that move in each", "method": {"name": "lattice dynamics at Γ, starting from the crystal as relaxed in HSEsol", "program": "our DFT code", "run_in": "HSEsol", "as_run": ["Our DFT code calculated the vibrations at Γ by perturbation theory in HSEsol, for the relaxed crystal."], "in_general": "The harmonic frequencies at the zone centre of the primitive cell are calculated in the ground state's own method and magnetic order, for a metal or an insulator. They leave out the longitudinal shift, anharmonicity and the rest of the zone, so they can't show that a crystal is stable. Against 15 or more crystals' measurements, r²SCAN's and HSE06's highest frequency was typically 2 or 3% off, more if soft. Our DFT code gives the force constants, or VASP the forces on displaced atoms, from which our own scripts take them. The scripts impose the crystal's symmetry and the acoustic sum rule, and find the modes."}, "notes": ["Our DFT code calculated the vibrations at Γ by perturbation theory in HSEsol, for the relaxed crystal."], "values": {"lowest_optical_vibration_at_Γ_in_cm⁻¹": 169, "highest_vibration_at_Γ_without_the_longitudinal_shift_in_cm⁻¹": 169}, "structure": {"cell": {"a": 5.584}, "sites": [["Na", "4a", 0, 0, 0], ["Cl", "4b", 0.5, 0.5, 0.5]], "relaxed_in": "HSEsol", "starting_structure": "a measured one from the Crystallography Open Database"}, "notes_on_the_results": {"notes": ["Optical vibrations at Γ in cm⁻¹: 169 (×3). Its kinetic energy is 61% Na and 39% Cl. In a polar crystal these are the transverse frequencies.", "Each element's frequency in cm⁻¹, if one of its atoms moved in every primitive cell, all in step, with the other atoms held, as a root mean square over sites and directions: Na 132 and Cl 106. That leaves out the forces between an atom and its own copies, the nearest 3.9 Å away, so an atom that moved alone could be far faster. The root mean square of all the frequencies at Γ, with the three acoustic ones as zero, is 120 cm⁻¹."]}, "run_times": {"this_calculation": ["Our DFT code, HSEsol DFPT Γ-point phonons with their ground state (2 atoms, 6×6×6 k-mesh): 11 s on 16 vCPUs (Intel Xeon)."]}}